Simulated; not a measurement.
{"step": "Co(acac)3* → Co(acac)2* + acac*", "covered_by": "N(CH3)2*, 3 in the cell, or 2.0 a nm²", "abbreviations": {"acac": "acetylacetonate, C5H7O2"}, "face": "CoSi₂(111)", "about": "Part of a network of reactions for the thermal atomic layer deposition of CoSi2 on itself. The slab was cut from the crystal at rev-vdW-DF2's lattice (a = 5.349 Å), and is 10.7 Å thick, with its lowest 50% of atoms held and Si outermost. In rev-vdW-DF2 it had the lowest surface energy of 18 endings of 9 low-index faces that aren't polar, each in its smallest cell, at chemical potentials midway between those of the film's equilibria with its two neighbouring solids. In rev-vdW-DF2's tests of this slab with Cl, CO and an adatom, a finer k-mesh than the energies' moved an energy of adsorption by up to 0.02 eV (1.6%), a wider cell (where the site was the same) by 0.01 eV (1.2%), and more held layers by 0.09 eV (7.5%), where the percentages are of those energies' mean size.", "method": "Plane-wave PAW DFT in our DFT code. rev-vdW-DF2 made the structures and vibrations, from starts that learned potentials proposed, and r²SCAN+rVV10, optB88-vdW and RPBE are single points on those structures. optB88-vdW is close kin to rev-vdW-DF2, so their agreement shows little. RPBE has no dispersion, so it binds large fragments too weakly, to the slab and to each other. A star marks what is adsorbed. Energies are electronic, with no zero-point energy unless they say so. PET-MAD ran with D3 dispersion. The slab is Co48Si96, with its lowest 72 atoms held, in a cell of 1.49 nm² by 32.5 Å, with a dipole correction. Its k-mesh is 2×2 shifted for structures and 3×3 shifted for energies, which are extrapolated from a Gaussian smearing of 0.2 eV. Each energy had a search for lower electronic states. rev-vdW-DF2's also tested for a magnet, and the other methods have spin only where it found one. In a bond or a structure the slab's atoms are marked (s) and the layer's (l), and z is from the slab's highest atom under the layer alone. Atoms count as bonded within 1.22 times the sum of their covalent radii plus 0.1 Å, and hollows of different stacking aren't told apart. Wavenumbers are with the slab held still, so by the reduced mass the stretch of a bond to one of its atoms is too low, by up to about half where that atom is much the lighter. The layer is held still too, so the stretch of a heavy atom's bond to one of its light atoms can be several times too low. The layer's copies are spectators, and whatever the equation names is added to them. Every structure has that same count, which stay whole on the slab but are arranged anew, and its energy is taken against the layer alone, as its own search arranged it, which needn't be the lowest way. What is added can squeeze the spectators into the rest of a small cell, which can cost more than on a wide face at this coverage. Only a metal atom that is added, bare or in a complex, may bond to spectators, and not if one of its ligands is their like. Any other bond to one counts as another species, and so as another step. Whether such a layer would form, or last at a process's temperature, isn't tested here. Each reactant and product is at its lowest found, in a cell of its own with the whole layer. But Co(acac)3* was sought by landing the free molecule, so a lower form may lie behind a barrier. A path may pass through such a form, and the values still count from the given one.", "the_layer_alone_in_rev-vdW-DF2": {"copies_by_their_bonds": {"N to 1 Co and 1 Si": 3}}, "search": "The learned potential PET-MAD began 64 scans, tried tops in 96 further arrangements of the spectators, and refined the lowest. DFT tried 2 of its lowest paths, and a lower one may exist. Moves between sites, of the spectators too, are taken to be faster than the step.", "known_errors": ["Against 15 barriers of small molecules on Ru, Rh, Ir and NiAl, derived from measurements (three are those of functionals that match molecular beams, one of them RPBE), the mean absolute error was 0.41 eV (46% of the mean size) in rev-vdW-DF2, 0.50 (55%) in r²SCAN+rVV10, 0.35 (39%) in optB88-vdW and 0.16 (18%) in RPBE. On average rev-vdW-DF2 put the 7 from the gas 0.56 eV (77%) too low, the 5 splittings on the surface 0.29 eV (31%) too low and the 3 recombinations 0.28 eV (22%) too high. In rev-vdW-DF2, 29 differences between them of over 0.2 eV (0.87 on average) were 58% off, and 86% had the right sign. So rev-vdW-DF2 missed our pass mark (0.2 eV and 25%, with differences under 50% off and 85% right in sign). RPBE met it. Trends between faces are barely tested. No measured case had a halogen, a precursor or a large ligand, or was on Mo or a silicide.", "In all 26 whole reactions that were checked against tabulated enthalpies (of metal halides, carbonyls and RuO₄), all four methods put the way from the gaseous precursor to the film too far uphill, by a mean 1.6 to 1.9 eV a molecule (47% to 57% of the mean size). Their spread doesn't show this error, and how it's shared among the steps is unknown.", "That check is of clean faces. Among spectators only two values were checked, water's binding among O on Ru and CO's barrier to burning among O on Rh (with 0.44 of a layer, against the measured 0.5), and the mean absolute error was 0.18 eV (20% of the mean size) in rev-vdW-DF2, 0.33 (37%) in r²SCAN+rVV10, 0.18 (21%) in optB88-vdW and 0.27 (30%) in RPBE. These are too few for a pass.", "A lower arrangement may exist. A fragment that is no step's reactant has seldom had such a start.", "Of 161 random states and tops on covered faces, a search twice as long from another seed found one lower by over 0.1 eV for 29 (18%), by 1.12 eV at most, and only a higher one for 25. It found one for 1 of the 2 that had none.", "In 14 random cases with no spin in the narrower cells, VASP's r²SCAN+rVV10 gave the saddles' heights over their two ends within 0.008 eV of this program's on average (1.0% of their mean size), and 0.04 eV at worst."], "outcome": "The top is a saddle that was converged on DFT's forces, with a negative curvature along its mode. DFT relaxations from its two sides gave the structures before and after it. Those could stop at 0.05 eV/Å, so either may be a shelf and no true minimum. It's the highest point of a path of several stages, not all of which DFT followed. The reactants are still whole on both sides of this saddle, so it only changes how they're bound. A further search went on from there towards the products, and its top lies 0.37 eV lower in rev-vdW-DF2, though that is no converged saddle.", "top_above_the_reactants_eV": {"covered": {"rev-vdW-DF2": 1.86, "r²SCAN+rVV10": 2.09, "optB88-vdW": 1.81, "RPBE": 2.35, "range": "0.54 eV, 27% of their mean size (0.28 eV without RPBE)"}, "clean": {"rev-vdW-DF2": 0.71, "r²SCAN+rVV10": 1.0, "optB88-vdW": 0.58, "RPBE": 0.05}}, "top_above_the_free_molecule_eV": {"covered": {"rev-vdW-DF2": 0.89, "r²SCAN+rVV10": 1.04, "optB88-vdW": 0.49, "RPBE": 2.89, "range": "2.40 eV, 181% of their mean size (0.55 eV without RPBE)", "signs": "agree"}, "clean": {"rev-vdW-DF2": -0.22, "r²SCAN+rVV10": -0.28, "optB88-vdW": -0.5, "RPBE": 1.59}}, "rates": {"about": "By transition-state theory, at kT/h over the highest in free energy of the top and the two sides, with no tunnelling, diffusion or count of equivalent paths. Where two fragments meet, a constant is per site, and is to be multiplied by both coverages. The adsorbate's atoms vibrate harmonically on a rigid slab, with imaginary modes and those under 50 cm⁻¹ raised to that, which understates the entropy of what is loosely bound. They leave out the layer's own vibrations and the entropy of its arrangements. The products apart have no energy here, so no rise to them is counted.", "°C": [200, 300, 400], "forward": {"rev-vdW-DF2_zero_point_change_to_the_top_eV": -0.1, "rev-vdW-DF2_prefactor_over_the_top_at_300_°C_per_s": "1.4e+13", "log10_rate_constant_per_s": {"rev-vdW-DF2": [-5.7, -2.3, 0.1], "r²SCAN+rVV10": [-8.1, -4.4, -1.7], "optB88-vdW": [-5.2, -1.9, 0.4], "RPBE": [-10.9, -6.6, -3.6], "range": [5.7, 4.7, 4.0], "range_without_RPBE": [2.9, 2.5, 2.1]}}, "from_the_gas": {"about": "Of an ideal gas that is trapped at every collision, and then either leaves or takes this step, on 15 sites a nm². It assumes a free way to where the path begins, which may be a ready hole in the layer, so the real chance may be orders of magnitude lower.", "collisions_per_site_and_s_at_10_Pa": [4300.0, 3900.0, 3600.0], "log10_chance_per_collision_if_the_way_in_is_free": {"rev-vdW-DF2": [-15.6, -13.9, -12.6], "r²SCAN+rVV10": [-17.2, -15.1, -13.7], "optB88-vdW": [-11.2, -10.3, -9.5], "RPBE": [-36.8, -31.4, -27.5], "range": [25.6, 21.1, 18.0], "range_without_RPBE": [6.0, 4.8, 4.2]}}}, "in_rev-vdW-DF2": {"apart": {"Co(acac)3*": "it lies clear of the slab"}, "along_the_path": {"before": {"eV_against_the_top_on_the_structures_mesh": -0.6, "parting_Co1–O21_Å": 1.97, "bonded": "it lies clear of the slab"}, "top": {"eV_against_the_top_on_the_structures_mesh": 0.0, "parting_Co1–O21_Å": 2.54, "bonded": "no bond to the slab"}, "after": {"eV_against_the_top_on_the_structures_mesh": -0.6, "parting_Co1–O21_Å": 3.03, "bonded": "O to 1 Si"}}, "at_the_top": {"bonds_to_the_slab_Å": "none, and the nearest contact is 2.62 Å", "own_bonds_Å": {"C2–C6": 1.5, "Co1–O7": 1.92, "C6–O7": 1.28, "C6–C8": 1.41, "C8–C10": 1.4, "C10–C11": 1.51, "Co1–O15": 1.9, "C10–O15": 1.28, "C16–C20": 1.51, "C20–O21": 1.26, "Co1–C22": 2.06, "C20–C22": 1.47, "C22–C24": 1.47, "C24–C25": 1.52, "C24–O29": 1.23, "C30–C34": 1.5, "Co1–O35": 1.86, "C34–O35": 1.27, "C34–C36": 1.41, "C36–C38": 1.4, "C38–C39": 1.51, "Co1–O43": 1.9, "C38–O43": 1.29}, "bader_charge_e": -0.35, "bader_charges_e": {"Co1": 1.23, "C2": 0.01, "C6": 0.76, "O7": -1.09, "C8": -0.05, "C10": 0.74, "C11": 0.02, "O15": -1.1, "C16": -0.01, "C20": 0.85, "O21": -1.1, "C22": -0.18, "C24": 0.95, "C25": -0.01, "O29": -1.14, "C30": 0.01, "C34": 0.77, "O35": -1.05, "C36": -0.06, "C38": 0.72, "C39": 0.02, "O43": -1.06}, "work_function_eV": {"the_layer_alone": 3.8, "with_it": 3.62}, "moment_of_the_cell_μB": 0.35, "wavenumbers_cm-1": "124i 30 34 38 44 53 57 65 72 73 84 88 92 97 103 108 112 131 149 150 154 158 165 169 180 187 215 225 239 251 264 268 279 317 335 350 360 418 421 431 444 446 509 530 538 541 598 607 623 631 645 648 671 679 755 765 837 875 893 930 931 934 935 955 989 995 997 998 1001 1006 1007 1012 1012 1013 1017 1158 1177 1180 1183 1257 1263 1317 1323 1333 1334 1344 1344 1372 1391 1398 1400 1409 1410 1413 1416 1418 1419 1421 1425 1429 1443 1452 1495 1507 1519 1535 1539 1632 2926 2931 2935 2940 2949 2951 2988 2990 2994 3004 3006 3007 3016 3025 3032 3034 3042 3047 3051 3103 3105", "to_the_nearest_spectators_Å": ["O29–H(l) 2.03", "H4–H(l) 2.25", "C10–H(l) 2.57"], "structure_Å": "Co1 0.00 0.00 4.36; C2 -3.49 2.10 3.32; H3 -3.57 1.73 2.29; H4 -4.23 1.56 3.94; H5 -3.74 3.17 3.34; C6 -2.11 1.83 3.86; O7 -1.64 0.67 3.60; C8 -1.45 2.83 4.61; H9 -1.99 3.76 4.78; C10 -0.14 2.72 5.07; C11 0.50 3.88 5.79; H12 0.73 3.58 6.82; H13 1.46 4.14 5.31; H14 -0.15 4.77 5.81; O15 0.63 1.70 4.92; C16 3.43 0.84 3.48; H17 4.38 0.33 3.74; H18 3.27 1.63 4.23; H19 3.52 1.27 2.47; C20 2.30 -0.16 3.54; O21 1.67 -0.47 2.50; C22 1.89 -0.64 4.86; H23 2.24 0.01 5.67; C24 1.79 -2.04 5.32; C25 1.74 -2.19 6.84; H26 2.78 -2.19 7.22; H27 1.21 -1.36 7.31; H28 1.28 -3.15 7.09; O29 1.77 -3.05 4.61; C30 -1.28 -3.88 3.68; H31 -1.39 -3.78 2.59; H32 -2.12 -4.47 4.09; H33 -0.34 -4.42 3.86; C34 -1.16 -2.54 4.34; O35 -0.50 -1.67 3.68; C36 -1.71 -2.33 5.62; H37 -2.29 -3.14 6.06; C38 -1.53 -1.17 6.38; C39 -2.18 -1.05 7.74; H40 -1.40 -0.93 8.51; H41 -2.79 -1.93 7.98; H42 -2.81 -0.15 7.77; O43 -0.83 -0.15 6.06; H(l) 3.00 -2.91 3.00; H(l) -5.40 -0.13 3.03; H(l) 1.23 3.16 2.94"}}, "notes": ["Co(acac)3* is bound differently on the clean face (C to 1 Si; C to 1 Co; O to 1 Si), so the two faces' values are of unlike states.", "On the clean face, the reactants are still whole on both sides of the saddle, so it only changes how they're bound. ", "In RPBE the reactant lies above the free molecule at this structure, so barriers and rates from that state mean little there."], "run_times": ["a search for a fragment's layers with the learned potential PET-MAD (234 atoms): 5,157 s on 16 vCPUs (AMD EPYC).", "anneals by molecular dynamics, and relaxations with a learned potential, and not DFT (171 atoms): 37 s on one shared H100.", "relaxations with a learned potential, and not DFT (171 atoms): 1 s on one shared H100.", "rev-vdW-DF2 relaxation of a slab in our DFT code, 4 runs (171 atoms): 113 to 243 s each on 16 vCPUs (AMD EPYC, Intel Xeon).", "rev-vdW-DF2 single point on a slab in our DFT code, with a search for lower electronic states, 3 runs (171 atoms): 74 to 1,083 s each on 16 vCPUs (AMD EPYC, Intel Xeon).", "a search for a fragment's poses with the learned potential PET-MAD (187 atoms): 3,023 s on 16 vCPUs (AMD EPYC).", "a search for a step's saddles with the learned potential PET-MAD, 3 runs (187 to 214 atoms): 7,490 to 13,990 s each on 16 vCPUs (AMD EPYC).", "a search for a fragment's poses among spectators with the learned potential PET-MAD (214 atoms): 1,214 s on 16 vCPUs (AMD EPYC).", "rev-vdW-DF2 search for a saddle and its ends in our DFT code, with the learned potential PET-MAD choosing the steps, 2 runs (214 atoms): 8,998 to 16,971 s each on 16 vCPUs (Intel Xeon).", "r²SCAN+rVV10 single point on a slab in our DFT code, with a search for lower electronic states (171 atoms): 585 s on 16 vCPUs (Intel Xeon).", "optB88-vdW single point on a slab in our DFT code, with a search for lower electronic states (171 atoms): 96 s on 16 vCPUs (AMD EPYC).", "RPBE single point on a slab in our DFT code, with a search for lower electronic states (171 atoms): 154 s on 16 vCPUs (Intel Xeon).", "rev-vdW-DF2 single point on a slab in our DFT code, with a search for lower electronic states (214 atoms): 595 s on 32 vCPUs (Intel Xeon).", "r²SCAN+rVV10 single point on a slab in our DFT code, with a search for lower electronic states (214 atoms): 1,499 s on 32 vCPUs (Intel Xeon).", "optB88-vdW single point on a slab in our DFT code, with a search for lower electronic states (214 atoms): 729 s on 32 vCPUs (Intel Xeon).", "RPBE single point on a slab in our DFT code, with a search for lower electronic states (214 atoms): 601 s on 32 vCPUs (Intel Xeon).", "rev-vdW-DF2 force constants of an adsorbate by finite differences in our DFT code, 8 runs (214 atoms): 2,865 to 7,439 s each on 16 vCPUs (Intel Xeon)."]}